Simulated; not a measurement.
{"film": "amorphous InGaZnO₄ (cooled at 270 K/ps)", "defect": "one added H", "method": "Plane-wave PAW DFT in VASP 6.6.1, with the potentials In_d, Ga_d_GW, Zn, O and H, at 450 eV, in a periodic amorphous cell of about 72 metal atoms, made self-consistent at the one k-point (¼, ¼, ¼). Each run begins with a rough one in PBEsol, which in a charged cell gives a BRMIX warning, as it starts from neutral atoms. Every run is a single point at a structure that r²SCAN relaxed in our DFT code, in a cell that a learned potential had quenched. A defect's structure is a minimum from a search about one site. It needn't be the lowest there, nor its charge the stable one. The cell has one defect for about 100 O, and a uniform background cancels any charge. Its O are matched to the perfect film's by the least movement, which also names any vacant site, and a distance from the defect is from the nearest of that site and its H. r²SCAN and LAK are meta-GGAs, and HSE06 is a screened hybrid. A shift is a core electron's binding energy, as XPS sees it, less its element's mean in the perfect cell. An initial-state shift has no hole, and is that of the depth of r²SCAN's 1s level, for the metals too. A shift with the hole comes from the cost in total energy of taking an electron from one atom's O 1s, In 3d, Ga 2p or Zn 2p shell and out of the cell, while the valence electrons relax, without spin, and the atoms and the other core electrons are held. That cost less the 1s level's depth is set against its mean over eight O, or two atoms of that metal, drawn at random from the perfect cell, and the difference is added to the initial-state shift. A defect's cell is aligned with the perfect one on the levels of the half of the atoms that lie furthest from the defect. The atoms described are any hydroxyl's O, the nearest metal to any H on metal and, where electrons are trapped, the nearby metal or pair of metals whose spheres gain most s electrons in r²SCAN. Beside an H, those must also match the metals that hold the electrons in our DFT code. If that leaves no O or no metal, the most changed one is added, which is that within 4 Å whose 1s level the defect moves most, up or down. In, Ga and Zn count as bonded to O within 2.65, 2.35 and 2.5 Å, and to H within 2.45, 2.2 and 2.25, and H to O within 1.3.", "film's_making": "The film is modelled by 8 cubic, periodic and stoichiometric cells of 168 atoms, with no surface and no hydrogen of their own. A learned potential cooled each from a melt, at 270 K/ps from 1,900 to 700 K, at no pressure. r²SCAN relaxed the cells to zero pressure, though a cube keeps a shear stress of about 1 GPa, and aged them: it put a vacancy (neutral, and +2) or a proton at each O, or a hydride beside each metal atom, relaxed, undid that and relaxed again, and kept any form that was over 0.04 eV lower with no O–O or metal–metal bond. A wider search can still find lower ones. A sputtered or ALD film isn't made so, and its structure may differ.", "known_errors": "An initial-state shift can have the wrong sign beside a defect: in our first 450 or so defects, r²SCAN's hole added 0.4 to 1.0 eV at a hydroxyl, and took 0.3 to 1.0 eV from a metal with trapped electrons, 0.2 ± 0.1 from a hydride's metal and 0.1 ± 0.2 from an O beside a vacancy. Beside a charged defect that was alone, with no free carriers, the shifts would be roughly 0.2 eV higher for each positive charge and lower for each negative one, which can be 100% of them, and that isn't added. The few drawn atoms leave the zero of the shifts with a hole unsure by about 0.04 eV, or 8% of a shift of 0.5 eV. In five defects' cells, a cutoff of 600 eV or four k-points moved r²SCAN's shifts by at most 0.01 eV, or 2% of their mean size. Between gases, such shifts were within about 5% of those of PySCF with all electrons, though each metal had only two or three gases. No larger cell was tried, and no second code has repeated a film.", "lab_check": "Against hydroxyls' measured O 1s shifts in eight crystalline hydroxides and oxyhydroxides, r²SCAN's were 14% (0.16 eV) off on average, mostly too small, which passes our bar of 25%. LAK's and HSE06's were 12% off. In amorphous InGaZnO₄, ZnGa₂O₄ and ZnAl₂O₄, seven separations of O 1s from a metal's line, less the same in that metal's own oxide, were 92% (0.23 eV) off in r²SCAN, which misses that bar, though the sources themselves scatter by 0.1 to 0.3 eV. The shifts of metal–metal bonds in GaSe and InSe had the right sign and were 33% too small, but are too few for a test. No shift at a vacancy or a hydride was checked.", "series": "XPS shifts: added H atoms in amorphous InGaZnO₄ (cooled at 270 K/ps)", "cell": {"name": "cell 2, site 146", "atoms_with_no_defect": "In24 Ga24 Zn24 O96", "side_Å": 13.05, "film's_density_g/cm³": 5.75}, "charge": "−1", "hydrogen_is": "a hydroxyl", "atoms_within_4_Å_of_the_defect_or_described_below,_by_their_numbers_in_this_cell,_xyz_in_Å": "H 168: 0.00 0.00 0.00; O 156: 0.85 0.13 -0.48; O 79: -1.50 -0.67 1.10; In 8: 2.33 -0.77 0.85; In 7: 1.11 2.18 -1.21; Ga 26: -1.59 -2.31 0.22; O 94: 0.86 -0.59 2.62; In 21: 0.48 -0.83 -2.67; O 146: -0.50 -2.53 -1.24; O 149: 0.64 2.81 0.66; In 9: -2.59 1.17 0.88; O 113: -2.71 0.71 -1.22; Ga 38: -0.93 -0.44 2.94; O 118: -1.12 1.50 2.52; In 15: 1.14 2.03 2.50; O 76: 1.90 -2.77 0.69; O 83: 2.94 1.17 1.72; O 88: 2.03 -2.15 -2.32; Zn 63: 1.38 -3.39 -1.02; O 134: -0.81 3.26 -1.83; Ga 44: -2.31 2.24 -2.21; O 87: -3.32 -2.06 -0.54; Ga 41: -3.29 -0.88 -1.99", "about_this_form": ["A wider search in r²SCAN has since found a lower form at this site and charge.", "Its H is bonded as at charge +1, and metals nearby trap the two further electrons. Except in Ga-rich films with no In, such forms nearly always lie over their site's form at +1 in HSE06, even with the Fermi level at the conduction edge.", "The film doesn't go back once this defect is undone, so its changes include a lasting rearrangement."], "atoms": [{"line": "O 1s of atom 156", "is": "a hydroxyl's O", "neighbours_(and_how_many_O_each_metal_has)": "In at 2.19 Å (6 O), In at 2.19 Å (6 O), In at 2.42 Å (3 O); H at 0.983 Å", "from_the_defect_Å": 0.98, "in_the_perfect_film": "In at 2.06 Å (6 O), In at 2.11 Å (5 O), In at 2.13 Å (6 O)", "moved_from_there_Å": 0.09, "initial-state_shift_in_r²SCAN_eV": 1.44, "of_which_the_change_from_the_perfect_film_eV": 2.06, "shift_with_the_hole_eV": {"r²SCAN": 1.8, "LAK": 1.94, "HSE06": 1.82}}, {"line": "In 3d of atom 21", "is": "a metal with a share of the trapped electrons", "neighbours": "O at 2.06, 2.42 and 2.43 Å; nearest metal Zn at 3.14 Å", "from_the_defect_Å": 2.84, "in_the_perfect_film": "O at 2.05, 2.05, 2.11, 2.20 and 2.39 Å; nearest metal Zn at 3.03 Å", "moved_from_there_Å": 0.51, "s_electrons_gained_in_r²SCAN": 0.29, "initial-state_shift_in_r²SCAN_eV": 0.19, "of_which_the_change_from_the_perfect_film_eV": 0.17, "shift_with_the_hole_eV": {"r²SCAN": -0.47, "LAK": -0.42, "HSE06": -0.55}}], "other_atoms_within_4_Å": {"columns": "the atom (and its neighbours), its distance from the defect in Å, its initial-state shift in r²SCAN, and the change in that from the perfect film, in eV", "rows": ["O 79 (InGa2) 1.98 0.43 0.14", "In 8 (6 O) 2.59 0.10 0.59", "In 7 (6 O) 2.73 0.46 0.50", "Ga 26 (4 O) 2.81 0.09 -0.08", "O 94 (In2Ga2) 2.82 0.18 0.24", "O 146 (InGaZn2) 2.86 0.04 -0.32", "O 149 (In3) 2.96 0.02 0.22", "In 9 (5 O) 2.98 0.43 0.15", "O 113 (InGa2) 3.05 0.62 -0.05", "Ga 38 (5 O) 3.12 0.10 0.21", "O 118 (In2Ga2) 3.14 0.69 0.14", "In 15 (6 O) 3.42 0.24 0.29", "O 76 (In2Zn) 3.43 -0.64 0.15", "O 83 (In3Zn) 3.60 0.36 0.23", "O 88 (In2Zn) 3.75 -0.98 -0.31", "Zn 63 (4 O) 3.80 -0.90 -0.28", "O 134 (In2Ga2) 3.82 0.32 -0.03", "Ga 44 (4 O) 3.90 0.12 0.19", "O 87 (Ga3) 3.94 0.73 -0.02", "Ga 41 (4 O) 3.94 0.16 -0.35"]}, "initial-state_shifts_in_r²SCAN_of_the_cell's_95_O_other_than_a_hydroxyl's": {"mean_change_from_the_perfect_film_of_the_11_within_4_Å_eV": 0.04, "greatest_eV": {"here": 0.92, "at_the_same_sites_in_the_perfect_film": 0.89}, "number_over_+0.8_eV": {"here": 1, "at_the_same_sites_in_the_perfect_film": 3}}, "rough_addition_to_the_shifts_beside_the_defect_if_it_were_alone,_with_no_background_or_free_carriers,_as_a_point_charge_in_the_film's_calculated_static_permittivity_eV": -0.21, "mean_seconds_for_one_hole_on_16_vCPUs,_with_the_last_two_starting_from_r²SCAN's_orbitals": {"the start in PBEsol": 260, "r²SCAN": 389, "LAK": 521, "HSE06": 2685}, "run_times": ["r²SCAN ground state, with core levels and field gradients, in VASP, 2 runs (168 to 169 atoms): 799 to 1,067 s each on 16 vCPUs (AMD EPYC).", "single points with a core hole in r²SCAN, then LAK, then HSE06, in VASP, 2 runs (169 atoms): 3,688 to 4,024 s each on 16 vCPUs (AMD EPYC, Intel Xeon).", "LAK ground state, with core levels and field gradients, in VASP (169 atoms): 739 s on 16 vCPUs (Intel Xeon).", "HSE06 ground state, with core levels and field gradients, in VASP (169 atoms): 3,283 s on 16 vCPUs (AMD EPYC)."]}